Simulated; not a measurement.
{"series": "Knocking Mg, kicked with any ligands of its own, off bare MgO(100), along the normal, after a modification (O replaced by 2 F)", "what_changes": "the coverage, and with it the site", "about": "These values are gathered from the members' own records, and the series may have further members that aren't given here. A pair of members is compared in the methods that have both. The methods disagree on it if two put it in opposite orders, each by more than any stated margin, and it's otherwise too close to tell if one is within that margin. Signs are counted likewise. A percentage is null where the mean size is within the margin. Agreement between methods doesn't show that they're right.", "quantities": [{"quantity": "the least kick that takes it off, in eV", "methods_and_checks": ["Molecular dynamics in r²SCAN in VASP, on few k-points, with each threshold found to within 3%. Where surfaces are compared, each has one site, chosen for its few bonds to the host, and beside a foreign atom if any is. It needn't be the easiest site. A group's atoms all get the same velocity, and the threshold for a recoil of just one of them could be quite different. A sample was searched again in other functionals. Three thresholds in r²SCAN were checked against electron-beam damage. A threshold's largest part is the energy to free an atom, which was checked by 24 elements' cohesive energies, without zero-point or spin–orbit terms. In r²SCAN those are a mean of 0.36 eV (6%) off, and the differences between elements 0.51 eV (25%), of which 94% have the right sign. The three thresholds meet the marks that were set beforehand, and those differences miss theirs, of 20%. Neither check has a surface of this sort, so it's unchecked."], "members": [{"member": "none: Mg from atom 64, with 5 bonds to O", "r²SCAN": 12.3, "PBEsol": 11.7, "RPBE": 10.8}, {"member": "1 in the cell, or 0.7 per nm²: Mg from atom 68, with 6 bonds to F and O", "note": "MgF leaves. Its own record lists doubts.", "r²SCAN": 11.6}, {"member": "4 in the cell, or 2.8 per nm²: Mg from atom 71, with 4 bonds to F", "r²SCAN": 15.8}, {"member": "8 in the cell, or 5.7 per nm²: Mg from atom 42, with 5 bonds to F and O", "r²SCAN": 13.1}, {"member": "16 in the cell, or 11.4 per nm²: Mg from atom 39, with 5 bonds to F", "r²SCAN": 15.5}]}, {"quantity": "the frozen removal energy, in eV", "methods_and_checks": ["In VASP, on few k-points. The energy to take the kicked atoms far away with every atom frozen, theirs and the slab's, as single points on the r²SCAN structure. The slab and the free atoms are each neutral, and each the lowest that a few starting spins led to. The other methods start from r²SCAN's electronic states, and only rVV10 has long-range dispersion. Nothing relaxes, so it's more than a desorption energy. It can't be measured."], "members": [{"member": "none: Mg from atom 64, with 5 bonds to O", "r²SCAN": 11.17, "r²SCAN+rVV10": 11.31, "PBEsol": 10.57, "RPBE": 9.47, "HSE06": 11.43}, {"member": "1 in the cell, or 0.7 per nm²: Mg from atom 68, with 6 bonds to F and O", "note": "Its own record lists doubts.", "r²SCAN": 11.32, "r²SCAN+rVV10": 11.46, "PBEsol": 10.79, "RPBE": 9.66, "HSE06": 11.42}, {"member": "4 in the cell, or 2.8 per nm²: Mg from atom 71, with 4 bonds to F", "r²SCAN": 14.06, "r²SCAN+rVV10": 14.15, "PBEsol": 13.15, "RPBE": 12.11, "HSE06": 14.46}, {"member": "8 in the cell, or 5.7 per nm²: Mg from atom 42, with 5 bonds to F and O", "r²SCAN": 11.97, "r²SCAN+rVV10": 12.1, "PBEsol": 11.26, "RPBE": 10.08, "HSE06": 12.48}, {"member": "16 in the cell, or 11.4 per nm²: Mg from atom 39, with 5 bonds to F", "r²SCAN": 13.93, "r²SCAN+rVV10": 14.05, "PBEsol": 12.95, "RPBE": 11.81, "HSE06": 14.74}], "agreement": {"margin": 0.1, "all methods": {"on_each_member's_sign": {"agree": 5, "disagree": 0}, "on_each_pair's_order": {"agree": 8, "disagree": 1, "too_close_to_tell": 1}}, "r²SCAN+rVV10 against r²SCAN": {"on_each_member's_sign": {"agree": 5, "disagree": 0}, "on_each_pair's_order": {"agree": 9, "disagree": 0, "too_close_to_tell": 1}, "mean_difference": 0.124, "mean_absolute_difference_as_percent_of_the_mean_size": 1.0, "mean_absolute_difference_in_changes_between_members_as_percent_of_their_mean_size": 1.4}, "PBEsol against r²SCAN": {"on_each_member's_sign": {"agree": 5, "disagree": 0}, "on_each_pair's_order": {"agree": 10, "disagree": 0}, "mean_difference": -0.746, "mean_absolute_difference_as_percent_of_the_mean_size": 6.0, "mean_absolute_difference_in_changes_between_members_as_percent_of_their_mean_size": 14.4}, "RPBE against r²SCAN": {"on_each_member's_sign": {"agree": 5, "disagree": 0}, "on_each_pair's_order": {"agree": 10, "disagree": 0}, "mean_difference": -1.86, "mean_absolute_difference_as_percent_of_the_mean_size": 14.9, "mean_absolute_difference_in_changes_between_members_as_percent_of_their_mean_size": 13.9}, "HSE06 against r²SCAN": {"on_each_member's_sign": {"agree": 5, "disagree": 0}, "on_each_pair's_order": {"agree": 8, "disagree": 1, "too_close_to_tell": 1}, "mean_difference": 0.416, "mean_absolute_difference_as_percent_of_the_mean_size": 3.3, "mean_absolute_difference_in_changes_between_members_as_percent_of_their_mean_size": 19.9}}}]}